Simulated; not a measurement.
{"formula": "Lu3Y13O24", "space_group": "C2", "property": "large polarons", "method": {"name": "r²SCAN, by Fröhlich's model and Feynman's solution of it, from the band masses, the Born charges and the vibrations at Γ", "program": "dft", "known_error": "In our tests on six simple semiconductors and halides, the electrons' coupling lay within 20% of the value that follows from measurements in five (listed by Devreese, arXiv:cond-mat/0004497) and was half of it in CuCl (whose measured phonon we took from memory), and holes, edges of d or f bands and compounds of Pb, Bi or Po weren't tested."}, "notes": ["r²SCAN puts lutetium's filled 4f level too high, which may make the holes too heavy. In our tests on 66 wide-gap oxides of Lu, their conductivity mass in r²SCAN was typically 1.5 times that on HSE06's bands, and in 20 it was over twice that.", "Masses are in electron masses, at the polar phonons' energy from each band edge, and α is the Fröhlich coupling. The model leaves out short-range forces, which can trap a carrier whatever its α.", "Here k is in the reciprocal vectors of the cell that is given.", "The remaining notes are on the crystal's structure and ground state.", "The gap in r²SCAN is typically 20 to 30% too narrow, by our tests."], "structure": {"cell": {"a": 14.93, "b": 10.558, "c": 10.562, "beta": 134.95}, "sites": [["Lu", "2a", 0, 0, 0], ["Lu", "4c", 0.2496, 0.0335, 0.5321], ["Y", "2a", 0, 0.502, 0], ["Y", "2b", 0, 0.0647, 0.5], ["Y", "2b", 0, 0.5656, 0.5], ["Y", "4c", 0.0315, 0.2825, 0.7822], ["Y", "4c", 0.033, 0.7838, 0.2826], ["Y", "4c", 0.2493, 0.0328, 0.0323], ["Y", "4c", 0.2483, 0.2821, 0.2506], ["Y", "4c", 0.2503, 0.784, 0.2519], ["O", "4c", 0.1067, 0.1515, 0.0104], ["O", "4c", 0.1088, 0.4128, 0.7073], ["O", "4c", 0.1105, 0.6533, 0.2095], ["O", "4c", 0.1107, 0.9132, 0.5118], ["O", "4c", 0.1187, 0.8817, 0.9805], ["O", "4c", 0.1209, 0.6857, 0.7612], ["O", "4c", 0.1217, 0.1824, 0.4787], ["O", "4c", 0.1215, 0.3848, 0.2653], ["O", "4c", 0.1516, 0.1425, 0.7814], ["O", "4c", 0.151, 0.9285, 0.2814], ["O", "4c", 0.1516, 0.4231, 0.0222], ["O", "4c", 0.1528, 0.6403, 0.5207]], "relaxed_in": "r²SCAN", "starting_structure": "a guess, made by putting other elements into another crystal's structure, and relaxing or resizing it with learned potentials"}, "values": {"electron_frohlich_coupling": 1.89, "electron_polaron_binding_meV": 140, "electron_polaron_mass_m_e": 0.8, "hole_frohlich_coupling": null, "hole_polaron_binding_meV": null, "hole_polaron_mass_m_e": null, "mean_longitudinal_polar_phonon_meV": 72}, "ground_state": {"method": "r²SCAN", "program": "dft", "energy_above_hull_meV_per_atom": 2, "magnetic_order": "none"}, "notes_on_the_results": {"notes": ["ε∞ is 3.77 and ε₀ is 12.8, and 1/ε∞ − 1/ε₀, as a mean over directions, is 0.187. The longitudinal polar modes that screen most lie at about 72 meV.", "Electrons, at Γ: the conductivity mass is 0.56, and α uses ⟨√m⟩² = 0.54. Summed over the polar modes, α is 1.89, and with a mean phonon of 72 meV the length √(ħ/2mω) is 9.9 Å. The polaron is bound by 140 meV, and its mass is 0.80.", "Holes, at a point near k = (0.37, 0, 0): the conductivity mass is 5.5, and α uses ⟨√m⟩² = 4.9. Summed over the polar modes, α is 5.69, and with a mean phonon of 72 meV the length √(ħ/2mω) is 3.3 Å. The polaron is bound by 457 meV, and its mass is 43. With the band's anisotropy, the coupling adds to the polaron's mass, to first order, as α = 6.87 would in a round band. By direction and band, the masses run from about 1.8 to 13 or more, so one mass stands for them only roughly. The polaron's binding and mass are unsure, since so strongly coupled a carrier may well trap itself and hop, which a large polaron's model doesn't describe. Many carriers would lie further from the edge than the band was followed, so the conductivity mass and the polaron's mass are rough. None of these numbers for the holes counts as a value, since in r²SCAN another valley at a point near k = (0.38, 0, −0.42), or a flat stretch of the band, lies within 0.05 eV of their edge, and the model leaves that out.", "Each band within 0.12 eV of an edge is calculated out to 0.4 Å⁻¹ from it, and interpolated smoothly between the calculated directions. The conductivity mass is from the carriers' mean squared speed in those bands, by Boltzmann's weights. Their kT is set to two fifths of the phonons' energy, so that a parabolic band's current would be carried at that energy.", "For the coupling and the range of masses, a band is taken as a parabola in each direction, which understates α and the polaron's mass where it flattens further out. Where it doesn't reach the phonons' energy, the parabola is fitted where it comes nearest to that, and is rough. In the coupling, a split-off band counts by its Boltzmann factor at 300 K, or is left out if it's over 0.04 eV away and flat in some direction. A polaron's mass is the conductivity mass times the factor that Feynman's whole solution gives for the ellipsoid that best fits its band."]}, "run_times": {"this_property": ["r²SCAN DFPT Γ-point phonons, permittivity and Born charges with their ground state (40 atoms, 24 k-points, further k-points of its own for the field's response): 3.1 min on 16 vCPUs (AMD EPYC).", "r²SCAN single point with band energies, 4 runs (40 atoms, 24 k-points): from 25 s (bands at 17 k-points) to 2.2 min (bands at 196 k-points) on 16 vCPUs (AMD EPYC), summing to 4.4 min.", "Together these used 2.0 vCPU-hours."]}}